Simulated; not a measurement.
{"formula": "LiTaO3", "space_group": "R3c", "property": "a dopant's or impurity's charge states, levels and formation energy", "of": {"defect": "Pd on Ta's site"}, "series": ["Guests on Ta's site in LiTaO3 (R3c)", "Pd on Ta's site in different crystals"], "results": {"r²SCAN": {"method": {"name": "r²SCAN supercell at one k-point, searched from several starting structures in PBEsol, with more supplied afterwards, corrected for its size, and set against HSE06's band edges, with the energies of the states that are stable or nearly so from a larger supercell of 190 atoms", "program": "VASP 6.6.1 for the supercells and the alignment of the band edges, and our DFT code for the host's permittivities, gap in HSE06 and competing phases, with our own scripts for the search, the relaxations and the size correction", "known_error": "As it's run here, against 33 measured levels of 4d and 5d metals on a site (21 in Si or Ge), this method was 0.18 eV off on average, or 14% of the gap (35% at worst), and mostly too high, where guessing mid-gap is 26% off. Any that it didn't find in the gap (5) count as at its edge. That passed our mark. The tests of the method as it's run here weren't blind: the calculation, and our rules for which values count, were refined after results on those cases had been seen, though nothing was fitted to them. Localised holes have come out as much as 0.8 eV too deep, which for Zn in Ga₂O₃ was 108% of the measured depth. Formation energies were checked only for 8 interstitial 3d metals in Si, and were 0.43 eV (16%) from measured ones on average, and mostly too low.", "formation_energies": "They are VASP's, all raised by 0.07 eV, which is our DFT code's difference from it on single points at a charge of −1, each with its own elements. That is because VASP's PAW files here are lighter. At a charge of −5 the shifted energy still lies about 0.12 eV above our DFT code's."}, "values": {"host_band_gap_in_HSE06_eV": 5.44, "stable_charges": [2, 1, 0, -1, -2, -3, -4, -5], "further_charges_may_be_stable": true, "transition_levels": [{"charges": "+2/+1", "above_valence_band_eV": 1.06, "below_conduction_band_eV": 4.37}, {"charges": "+1/0", "rests_on": "the carrier's orbital in the distorted cell without it, which avoids self-interaction", "above_valence_band_eV": 1.25, "below_conduction_band_eV": 4.19}, {"charges": "0/-1", "rests_on": "the carrier's orbital in the distorted cell without it, which avoids self-interaction", "above_valence_band_eV": 1.35, "below_conduction_band_eV": 4.08, "kind": "hole localised at the defect"}, {"charges": "-1/-2", "above_valence_band_eV": 3.26, "below_conduction_band_eV": 2.18}, {"charges": "-2/-3", "above_valence_band_eV": 3.44, "below_conduction_band_eV": 2.0}, {"charges": "-3/-4", "above_valence_band_eV": 4.83, "below_conduction_band_eV": 0.61}, {"charges": "-4/-5", "above_valence_band_eV": 5.04, "below_conduction_band_eV": 0.4}], "formation_energy_with_fermi_level_at_valence_band_top_eV": {"+2": 0.74, "+1": 1.81, "0": 3.06, "-1": 4.42, "-2": 7.68, "-3": 11.12, "-4": 15.94, "-5": 20.98}, "formation_energy_with_fermi_level_in_mid_gap_eV": 1.7, "growth_for_these_energies": {"favours_the_defect": "most", "chemical_potentials_from_elements_at_0_K_eV": {"Pd": -0.08, "Ta": -8.51}, "in_equilibrium_with": ["O₂ gas at 1000 K and 1 bar", "solid PdO from the Materials Project", "solid Li₃TaO₄ from the Materials Project"]}, "unpaired_electrons": {"+2": 3, "+1": 2, "0": 1, "-1": 0, "-2": 1, "-3": 2, "-4": 1, "-5": 0}, "capture_of_a_carrier": {"charge_before": -2, "captures": "hole", "zero_phonon_line_eV": 3.26, "relaxation_energy_eV": 1.03, "mean_phonon_energy_meV": 78, "huang_rhys_factor": 13.2, "classical_barrier_to_nonradiative_capture_eV": 1.2, "emission_peak_if_radiative_eV": 2.23, "emission_width_at_300_K_eV": 0.7}}, "bader_charges": {"method": "Bader's partition of r²SCAN's density in our DFT code, on VASP's structures and spins, in units of e. They are usually much smaller than formal charges.", "by_the_cell's_charge": {"+3": {"guest": 1.63, "atom_that_it_replaces": 3.05, "nearest_neighbours": [{"element": "O", "count": 6, "mean_charge": -0.79, "in_the_perfect_crystal": -1.32}]}, "+2": {"guest": 1.7, "atom_that_it_replaces": 3.05, "nearest_neighbours": [{"element": "O", "count": 6, "mean_charge": -0.92, "in_the_perfect_crystal": -1.32}]}, "+1": {"guest": 1.71, "atom_that_it_replaces": 3.05, "nearest_neighbours": [{"element": "O", "count": 6, "mean_charge": -1.02, "in_the_perfect_crystal": -1.32}]}, "−1": {"guest": 1.58, "atom_that_it_replaces": 3.05, "nearest_neighbours": [{"element": "O", "count": 6, "mean_charge": -1.18, "in_the_perfect_crystal": -1.32}]}, "−2": {"guest": 1.36, "atom_that_it_replaces": 3.05, "nearest_neighbours": [{"element": "O", "count": 6, "mean_charge": -1.22, "in_the_perfect_crystal": -1.32}]}, "−3": {"guest": 1.12, "atom_that_it_replaces": 3.05, "nearest_neighbours": [{"element": "O", "count": 6, "mean_charge": -1.26, "in_the_perfect_crystal": -1.32}]}, "−4": {"guest": 0.77, "atom_that_it_replaces": 3.05, "nearest_neighbours": [{"element": "Li", "count": 1, "mean_charge": 0.9, "in_the_perfect_crystal": 0.91}, {"element": "O", "count": 6, "mean_charge": -1.27, "in_the_perfect_crystal": -1.32}]}, "−5": {"guest": 0.13, "atom_that_it_replaces": 3.05, "nearest_neighbours": [{"element": "O", "count": 3, "mean_charge": -1.28, "in_the_perfect_crystal": -1.32}]}}}, "second_code": {"method": "Our DFT code repeated the stable states in r²SCAN as single points on VASP's structures and spins, with its own PAW files and its own energies of the elements. It then searched each for a lower electronic state, with the spin free and the atoms held. The structures, the band edges, any change in a larger supercell and any hydrogen-like estimate are taken from the first calculation, so those aren't checked. For a localised carrier only the closed shell at its structure was repeated, since its energy is taken from that.", "levels_above_valence_band": {"(+2/+1)": {"VASP_eV": 1.06, "dft_eV": 1.07, "difference_as_percent_of_the_gap": 0.1}, "(+1/0)": {"VASP_eV": 1.25, "dft_eV": 1.26, "difference_as_percent_of_the_gap": 0.2}, "(0/−1)": {"VASP_eV": 1.35, "dft_eV": 1.37, "difference_as_percent_of_the_gap": 0.2}, "(−1/−2)": {"VASP_eV": 3.26, "dft_eV": 3.25, "difference_as_percent_of_the_gap": -0.3}, "(−2/−3)": {"VASP_eV": 3.44, "dft_eV": 3.4, "difference_as_percent_of_the_gap": -0.7}, "(−3/−4)": {"VASP_eV": 4.83, "dft_eV": 4.85, "difference_as_percent_of_the_gap": 0.5}, "(−4/−5)": {"VASP_eV": 5.04, "dft_eV": 4.94, "difference_as_percent_of_the_gap": -1.7}}, "formation_energy_from_the_elements_in_mid_gap": {"VASP_eV": 10.05, "dft_eV": 10.12, "difference_as_percent": 0.7}, "search_by_charge": {"+3": "It found no state more than 0.05 eV lower.", "+2": "It found no state more than 0.05 eV lower.", "+1": "It found no state more than 0.05 eV lower.", "−1": "It found no state more than 0.05 eV lower.", "−2": "It found no state more than 0.05 eV lower.", "−3": "It found no state more than 0.05 eV lower.", "−4": "It found no state more than 0.05 eV lower.", "−5": "It found no state more than 0.05 eV lower."}}, "g0w0": {"method": "Our DFT code ran G₀W₀ from r²SCAN, without spin–orbit coupling, on the host's own cell, with a k-mesh of 3×3×3, and on the defect's closed shells, with the supercell's 80 sites and one k-point. A closed shell's quasiparticle gives the level with the atoms held, and our own code corrects that for the cell's size, taking its charge as a point. VASP's energy of the relaxation that follows is added where an electron leaves, and subtracted where one arrives. A level that takes several electrons at once is the mean of its steps. These levels weren't converged in the cell's size or checked against measurements, and a d or f level can depend strongly on the functional from which G₀W₀ starts.", "host's_gap_eV": 5.8, "levels": {"(−1/−2)": {"r²SCAN's_level_as_percent_of_HSE06's_gap": 60, "G₀W₀'s_level_above_its_valence_band_eV": 3.31, "as_percent_of_its_gap": 57, "steps": [{"from_charge": -1, "to_charge": -2, "G₀W₀'s_level_with_the_atoms_held_eV": 4.36, "r²SCAN's_relaxation_energy_eV": 1.05, "change_in_a_larger_supercell_eV": 0.01}]}, "(−4/−5)": {"r²SCAN's_level_as_percent_of_HSE06's_gap": 93, "G₀W₀'s_level_above_its_valence_band_eV": 5.27, "as_percent_of_its_gap": 91, "steps": [{"from_charge": -5, "to_charge": -4, "G₀W₀'s_level_with_the_atoms_held_eV": 3.64, "change_in_a_larger_supercell_eV": -0.17}]}}}}, "HSE06": {"method": {"name": "HSE06 supercell at one k-point, with the atoms relaxed from where r²SCAN left them after a search in PBEsol, and also from where the other hybrid did, and from the structures that were supplied afterwards, and corrected for its size, with r²SCAN's changes of energy in a larger supercell of 190 atoms", "program": "Our DFT code, after the semilocal runs in VASP 6.6.1, with our own scripts for the search, the relaxations and the size correction", "known_error": "As it's run here, against 33 measured levels of 4d and 5d metals on a site (21 in Si or Ge), this method was 0.12 eV off on average, or 10% of the gap (32% at worst), and mostly too high, where guessing mid-gap is 26% off. Any that it didn't find in the gap (6) count as at its edge. That passed our mark. The tests of the method as it's run here weren't blind: the calculation, and our rules for which values count, were refined after results on those cases had been seen, though nothing was fitted to them. It usually binds a localised hole less deeply than the study in r²SCAN does."}, "values": {"host_band_gap_eV": 5.43, "stable_charges": [2, 1, 0, -1, -2, -3, -4, -5], "further_charges_may_be_stable": true, "transition_levels": [{"charges": "+2/+1", "above_valence_band_eV": 1.02, "below_conduction_band_eV": 4.41}, {"charges": "+1/0", "above_valence_band_eV": 1.2, "below_conduction_band_eV": 4.23}, {"charges": "0/-1", "above_valence_band_eV": 1.23, "below_conduction_band_eV": 4.2}, {"charges": "-1/-2", "above_valence_band_eV": 3.09, "below_conduction_band_eV": 2.34}, {"charges": "-2/-3", "above_valence_band_eV": 3.3, "below_conduction_band_eV": 2.13}, {"charges": "-3/-4", "above_valence_band_eV": 4.82, "below_conduction_band_eV": 0.61}, {"charges": "-4/-5", "above_valence_band_eV": 4.84, "below_conduction_band_eV": 0.59}], "capture_of_a_carrier": {"charge_before": -2, "captures": "hole", "zero_phonon_line_eV": 3.09, "relaxation_energy_eV": 1.14, "mean_phonon_energy_meV": 79, "huang_rhys_factor": 14.5, "classical_barrier_to_nonradiative_capture_eV": 0.82, "emission_peak_if_radiative_eV": 1.94, "emission_width_at_300_K_eV": 0.74}}}, "DD-RSH-CAM": {"method": {"name": "DD-RSH-CAM supercell at one k-point, with the atoms relaxed from where r²SCAN left them after a search in PBEsol, and also from where the other hybrid did, and from the structures that were supplied afterwards, and corrected for its size, with r²SCAN's changes of energy in a larger supercell of 190 atoms", "program": "Our DFT code, after the semilocal runs in VASP 6.6.1, with our own scripts for the search, the relaxations and the size correction", "known_error": "As it's run here, against 31 measured levels of 4d and 5d metals on a site (21 in Si or Ge), this method was 0.17 eV off on average, or 13% of the gap (32% at worst), and mostly too high, where guessing mid-gap is 25% off. Any that it didn't find in the gap (6) count as at its edge. That passed our mark. It gave no value for 2 more. The tests of the method as it's run here weren't blind: the calculation, and our rules for which values count, were refined after results on those cases had been seen, though nothing was fitted to them. Localised holes have come out over 1 eV too deep, which for Li in MgO is over 150% of the measured depth."}, "values": {"host_band_gap_eV": 6.54, "stable_charges": [2, 1, 0, -1, -2, -3, -4, -5], "further_charges_may_be_stable": true, "transition_levels": [{"charges": "+2/+1", "above_valence_band_eV": 2.05, "below_conduction_band_eV": 4.49}, {"charges": "+1/0", "above_valence_band_eV": 2.2, "below_conduction_band_eV": 4.34}, {"charges": "0/-1", "above_valence_band_eV": 2.23, "below_conduction_band_eV": 4.31}, {"charges": "-1/-2", "above_valence_band_eV": 3.51, "below_conduction_band_eV": 3.03}, {"charges": "-2/-3", "above_valence_band_eV": 3.57, "below_conduction_band_eV": 2.97}, {"charges": "-3/-4", "above_valence_band_eV": 5.66, "below_conduction_band_eV": 0.88}, {"charges": "-4/-5", "above_valence_band_eV": 5.78, "below_conduction_band_eV": 0.76}], "capture_of_a_carrier": {"charge_before": -2, "captures": "hole", "zero_phonon_line_eV": 3.51, "relaxation_energy_eV": 1.28, "mean_phonon_energy_meV": 81, "huang_rhys_factor": 15.7, "classical_barrier_to_nonradiative_capture_eV": 0.97, "emission_peak_if_radiative_eV": 2.23, "emission_width_at_300_K_eV": 0.79}}}}, "formation_energy_from_the_elements_in_mid_gap": {"about": "The guest comes from its element at 0 K, and any atom that it replaces returns to its own, so no compound limits their chemical potentials. The Fermi level is in the middle of HSE06's gap, and each method has its own lowest charge there. The elements have r²SCAN's structures and magnetic orders in each method, but for weak moments and moves worth under 0.05 eV, and any change that r²SCAN found in a larger supercell is added in each. Unless it's noted otherwise, the r²SCAN and rev-vdW-DF2 values are VASP's, shifted by our DFT code's difference from it on single points in r²SCAN. The HSE06 value comes from the same code and supercells as its levels, with no dispersion forces. The rev-vdW-DF2 value comes from single points in VASP on r²SCAN's structures and spins, at each charge within 0.5 eV of the lowest in r²SCAN. HSE06's and rev-vdW-DF2's formation energies haven't been checked against measurements. HSE06's value rests on elemental Pd and Ta, and a hybrid is poorly suited to a metal with partly filled d bands.", "r²SCAN": {"program": "VASP, shifted towards our DFT code", "charge": -1, "energy_eV": 10.12}, "HSE06": {"program": "our DFT code", "charge": -1, "energy_eV": 10.24, "by_charge_with_fermi_level_at_valence_band_top_eV": {"+2": 9.51, "+1": 10.53, "0": 11.72, "−1": 12.96, "−2": 16.04, "−3": 19.34, "−4": 24.16, "−5": 29.0}}, "rev-vdW-DF2": {"program": "VASP, shifted towards our DFT code", "charge": -1, "energy_eV": 9.62}, "agreement": {"on_the_sign": "they agree", "spread_eV": 0.62, "spread_as_percent_of_the_mean_size": 6}}, "explaining_quantities": {"about": "These are for the first supercell, and the charges that came out stable, except those whose energy is only an estimate. Each functional relaxes from the last one's structure, and stops once it's predicted to gain under 8 meV more (16 in r²SCAN, after its first step), so distances may be a few hundredths of an Å off its own minimum, or still the last one's. One k-point can split bonds that should be equal, by as much as 6% for a soft centre in a narrow gap, and so a splitting of that size doesn't show a real distortion. A guest's move off its site may be false too. Orbitals are Kohn–Sham ones at the supercell's one k-point, which misses the band edges, and count from that functional's own valence-band top with no correction for the cell's charge, so they aren't transition levels. The nearest atoms needn't all be bonded.", "host_band_edges_on_r²SCAN's_structure_with_the_mean_potentials_aligned": {"r²SCAN": {"valence_band_top_eV": 0.0, "conduction_band_bottom_eV": 4.33}, "HSE06": {"valence_band_top_eV": -0.72, "conduction_band_bottom_eV": 4.71}}, "host_static_permittivity_in_r²SCAN_principal_values": [34.2, 39.5, 39.5], "r²SCAN": {"moments_and_shares": "within VASP's atomic spheres", "nearest_atoms_of_the_replaced_atom_Å": {"O": [1.92, 1.92, 1.92, 2.06, 2.07, 2.07]}, "by_charge": {"+3": {"is_settled": false, "nearest_atoms_Å": {"O": [1.91, 1.95, 1.96, 1.97, 1.98, 2.0]}, "guest_off_its_site_Å": 0.25, "largest_move_of_a_host_atom_Å": 0.96, "the_cell's_moment_μB": 2, "moment_on_the_guest_μB": 0.29, "highest_filled_orbital": {"eV": 0.16, "percent_on_the_guest": 10}, "lowest_empty_orbital": {"eV": 0.77, "percent_on_the_guest": 23}}, "+2": {"nearest_atoms_Å": {"O": [1.96, 1.96, 1.96, 1.98, 1.98, 1.98]}, "guest_off_its_site_Å": 0.13, "largest_move_of_a_host_atom_Å": 0.16, "the_cell's_moment_μB": 3, "moment_on_the_guest_μB": 0.28, "highest_filled_orbital": {"eV": -0.01, "percent_on_the_guest": 2}, "lowest_empty_orbital": {"eV": 0.92, "percent_on_the_guest": 10}}, "+1": {"nearest_atoms_Å": {"O": [1.93, 1.93, 1.96, 1.99, 1.99]}, "guest_off_its_site_Å": 0.08, "largest_move_of_a_host_atom_Å": 0.16, "the_cell's_moment_μB": 2, "moment_on_the_guest_μB": 0.33, "highest_filled_orbital": {"eV": 0.3, "percent_on_the_guest": 19}, "lowest_empty_orbital": {"eV": 0.67, "percent_on_the_guest": 21}}, "0": {"nearest_atoms_Å": {"O": [1.9, 1.98, 1.98, 1.99, 2.0, 2.02]}, "guest_off_its_site_Å": 0.09, "largest_move_of_a_host_atom_Å": 1.03, "percent_of_the_trapped_carrier_on_the_guest": 26}, "-1": {"nearest_atoms_Å": {"O": [2.0, 2.0, 2.0, 2.0, 2.01, 2.0]}, "guest_off_its_site_Å": 0.11, "largest_move_of_a_host_atom_Å": 1.23, "the_cell's_moment_μB": 0, "highest_filled_orbital": {"eV": 0.45, "percent_on_the_guest": 34}, "lowest_empty_orbital": {"eV": 2.82, "percent_on_the_guest": 49}}, "-2": {"nearest_atoms_Å": {"O": [2.02, 2.02, 2.16, 2.17]}, "guest_off_its_site_Å": 0.11, "largest_move_of_a_host_atom_Å": 1.29, "the_cell's_moment_μB": 1, "moment_on_the_guest_μB": 0.62, "highest_filled_orbital": {"percent_on_the_guest": 50}, "lowest_empty_orbital": {"eV": 2.91, "percent_on_the_guest": 51}}, "-3": {"nearest_atoms_Å": {"O": [2.14, 2.15, 2.15, 2.16, 2.16, 2.16], "Li": [2.67]}, "guest_off_its_site_Å": 0.11, "largest_move_of_a_host_atom_Å": 1.36, "the_cell's_moment_μB": 2, "moment_on_the_guest_μB": 1.33, "highest_filled_orbital": {"eV": 2.12, "percent_on_the_guest": 52}, "lowest_empty_orbital": {"eV": 3.83, "percent_on_the_guest": 58}}, "-4": {"nearest_atoms_Å": {"O": [2.16, 2.17, 2.18, 2.19, 2.28, 2.3], "Li": [2.59, 2.68]}, "guest_off_its_site_Å": 0.1, "largest_move_of_a_host_atom_Å": 1.42, "the_cell's_moment_μB": 1, "moment_on_the_guest_μB": 0.78, "highest_filled_orbital": {"eV": 3.85, "percent_on_the_guest": 66}, "lowest_empty_orbital": {"eV": 4.33, "percent_on_the_guest": 5}}, "-5": {"nearest_atoms_Å": {"O": [2.06, 2.31, 2.68], "Li": [2.58], "Ta": [2.61]}, "guest_off_its_site_Å": 1.32, "largest_move_of_a_host_atom_Å": 1.32, "the_cell's_moment_μB": 0, "highest_filled_orbital": {"eV": 3.0, "percent_on_the_guest": 71}, "lowest_empty_orbital": {"eV": 4.31, "percent_on_the_guest": 0}}}}, "HSE06": {"moments_and_shares": "Hirshfeld's and Voronoi's, in our DFT code", "nearest_atoms_of_the_replaced_atom_Å": {"O": [1.91, 1.91, 1.91, 2.06, 2.06, 2.07]}, "by_charge": {"+3": {"is_settled": false, "nearest_atoms_Å": {"O": [1.92, 1.94, 1.95, 1.95, 1.96, 1.96]}, "guest_off_its_site_Å": 0.26, "largest_move_of_a_host_atom_Å": 1.0, "the_cell's_moment_μB": 2, "moment_on_the_guest_μB": 0.2, "highest_filled_orbital": {"eV": 0.08, "percent_on_the_guest": 6}, "lowest_empty_orbital": {"eV": 2.25, "percent_on_the_guest": 12}}, "+2": {"nearest_atoms_Å": {"O": [1.95, 1.95, 1.95, 1.96, 1.96, 1.96]}, "guest_off_its_site_Å": 0.18, "largest_move_of_a_host_atom_Å": 0.17, "the_cell's_moment_μB": 3, "moment_on_the_guest_μB": 0.2, "highest_filled_orbital": {"eV": -0.03, "percent_on_the_guest": 1}, "lowest_empty_orbital": {"eV": 2.31, "percent_on_the_guest": 13}}, "+1": {"nearest_atoms_Å": {"O": [1.94, 1.95, 1.95, 1.97, 1.98, 2.0]}, "guest_off_its_site_Å": 0.15, "largest_move_of_a_host_atom_Å": 0.21, "the_cell's_moment_μB": 2, "moment_on_the_guest_μB": 0.16, "highest_filled_orbital": {"eV": 0.18, "percent_on_the_guest": 11}, "lowest_empty_orbital": {"eV": 2.35, "percent_on_the_guest": 11}}, "0": {"nearest_atoms_Å": {"O": [1.93, 1.96, 1.97, 1.98, 1.99, 2.01]}, "guest_off_its_site_Å": 0.12, "largest_move_of_a_host_atom_Å": 0.19, "the_cell's_moment_μB": 1, "moment_on_the_guest_μB": 0.11, "highest_filled_orbital": {"eV": 0.3, "percent_on_the_guest": 17}, "lowest_empty_orbital": {"eV": 2.35, "percent_on_the_guest": 10}}, "-1": {"nearest_atoms_Å": {"O": [1.96, 1.97, 1.97, 1.99, 1.99, 2.0]}, "guest_off_its_site_Å": 0.1, "largest_move_of_a_host_atom_Å": 1.23, "the_cell's_moment_μB": 0, "highest_filled_orbital": {"eV": 0.28, "percent_on_the_guest": 22}, "lowest_empty_orbital": {"eV": 4.14, "percent_on_the_guest": 43}}, "-2": {"nearest_atoms_Å": {"O": [2.0, 2.01, 2.02, 2.02, 2.16, 2.17]}, "guest_off_its_site_Å": 0.11, "largest_move_of_a_host_atom_Å": 1.29, "the_cell's_moment_μB": 1, "moment_on_the_guest_μB": 0.63, "highest_filled_orbital": {"eV": 1.91, "percent_on_the_guest": 40}, "lowest_empty_orbital": {"eV": 4.29, "percent_on_the_guest": 46}}, "-3": {"nearest_atoms_Å": {"O": [2.15, 2.15, 2.15, 2.16, 2.16, 2.16], "Li": [2.67]}, "guest_off_its_site_Å": 0.13, "largest_move_of_a_host_atom_Å": 1.36, "the_cell's_moment_μB": 2, "moment_on_the_guest_μB": 1.38, "highest_filled_orbital": {"percent_on_the_guest": 43}, "lowest_empty_orbital": {"eV": 5.24, "percent_on_the_guest": 46}}, "-4": {"nearest_atoms_Å": {"O": [2.17, 2.19, 2.21, 2.21, 2.33, 2.35], "Li": [2.58, 2.68]}, "guest_off_its_site_Å": 0.1, "largest_move_of_a_host_atom_Å": 1.43, "the_cell's_moment_μB": 1, "moment_on_the_guest_μB": 0.78, "highest_filled_orbital": {"eV": 3.83, "percent_on_the_guest": 66}, "lowest_empty_orbital": {"eV": 5.48, "percent_on_the_guest": 0}}, "-5": {"nearest_atoms_Å": {"O": [2.07, 2.32, 2.68], "Li": [2.54], "Ta": [2.61]}, "guest_off_its_site_Å": 1.33, "largest_move_of_a_host_atom_Å": 1.34, "the_cell's_moment_μB": 0, "highest_filled_orbital": {"eV": 3.11, "percent_on_the_guest": 60}, "lowest_empty_orbital": {"eV": 5.46, "percent_on_the_guest": 0}}}}, "DD-RSH-CAM": {"moments_and_shares": "Hirshfeld's and Voronoi's, in our DFT code", "nearest_atoms_of_the_replaced_atom_Å": {"O": [1.9, 1.9, 1.91, 2.06, 2.06, 2.06]}, "by_charge": {"+3": {"is_settled": false, "nearest_atoms_Å": {"O": [1.93, 1.93, 1.93, 1.96, 1.96, 1.96]}, "guest_off_its_site_Å": 0.21, "largest_move_of_a_host_atom_Å": 0.21, "the_cell's_moment_μB": 4, "moment_on_the_guest_μB": 0.1, "highest_filled_orbital": {"eV": -0.03, "percent_on_the_guest": 0}, "lowest_empty_orbital": {"eV": 4.06, "percent_on_the_guest": 2}}, "+2": {"nearest_atoms_Å": {"O": [1.93, 1.93, 1.93, 1.96, 1.96, 1.96]}, "guest_off_its_site_Å": 0.21, "largest_move_of_a_host_atom_Å": 0.18, "the_cell's_moment_μB": 3, "moment_on_the_guest_μB": 0.1, "highest_filled_orbital": {"eV": -0.01, "percent_on_the_guest": 0}, "lowest_empty_orbital": {"eV": 4.1, "percent_on_the_guest": 8}}, "+1": {"nearest_atoms_Å": {"O": [1.93, 1.94, 1.96, 1.96, 1.97, 1.99]}, "guest_off_its_site_Å": 0.18, "largest_move_of_a_host_atom_Å": 0.22, "the_cell's_moment_μB": 2, "moment_on_the_guest_μB": 0.06, "highest_filled_orbital": {"eV": 0.13, "percent_on_the_guest": 8}, "lowest_empty_orbital": {"eV": 4.29, "percent_on_the_guest": 6}}, "0": {"nearest_atoms_Å": {"O": [1.94, 1.95, 1.96, 1.97, 1.98, 2.0]}, "guest_off_its_site_Å": 0.15, "largest_move_of_a_host_atom_Å": 0.22, "the_cell's_moment_μB": 1, "moment_on_the_guest_μB": 0.03, "highest_filled_orbital": {"eV": 0.17, "percent_on_the_guest": 12}, "lowest_empty_orbital": {"eV": 4.42, "percent_on_the_guest": 4}}, "-1": {"nearest_atoms_Å": {"O": [1.96, 1.96, 1.96, 1.98, 1.98, 1.98]}, "guest_off_its_site_Å": 0.11, "largest_move_of_a_host_atom_Å": 1.23, "the_cell's_moment_μB": 0, "highest_filled_orbital": {"eV": 0.15, "percent_on_the_guest": 15}, "lowest_empty_orbital": {"eV": 5.44, "percent_on_the_guest": 43}}, "-2": {"nearest_atoms_Å": {"O": [1.99, 2.0, 2.01, 2.01, 2.16, 2.17]}, "guest_off_its_site_Å": 0.11, "largest_move_of_a_host_atom_Å": 1.28, "the_cell's_moment_μB": 1, "moment_on_the_guest_μB": 0.69, "highest_filled_orbital": {"eV": 1.58, "percent_on_the_guest": 34}, "lowest_empty_orbital": {"eV": 5.48, "percent_on_the_guest": 46}}, "-3": {"nearest_atoms_Å": {"O": [2.15, 2.16, 2.16, 2.16, 2.16, 2.16], "Li": [2.67]}, "guest_off_its_site_Å": 0.13, "largest_move_of_a_host_atom_Å": 1.34, "the_cell's_moment_μB": 2, "moment_on_the_guest_μB": 1.48, "highest_filled_orbital": {"eV": 1.58, "percent_on_the_guest": 35}, "lowest_empty_orbital": {"eV": 6.61, "percent_on_the_guest": 3}}, "-4": {"nearest_atoms_Å": {"O": [2.18, 2.19, 2.21, 2.22, 2.33, 2.35], "Li": [2.57, 2.68]}, "guest_off_its_site_Å": 0.11, "largest_move_of_a_host_atom_Å": 1.43, "the_cell's_moment_μB": 1, "moment_on_the_guest_μB": 0.82, "highest_filled_orbital": {"eV": 3.85, "percent_on_the_guest": 67}, "lowest_empty_orbital": {"eV": 6.59, "percent_on_the_guest": 0}}, "-5": {"nearest_atoms_Å": {"O": [2.06, 2.36, 2.68], "Li": [2.51], "Ta": [2.62]}, "guest_off_its_site_Å": 1.32, "largest_move_of_a_host_atom_Å": 1.34, "the_cell's_moment_μB": 0, "highest_filled_orbital": {"eV": 3.38, "percent_on_the_guest": 60}, "lowest_empty_orbital": {"eV": 6.59, "percent_on_the_guest": 0}}}}}, "structure": {"host": {"relaxed_in": "r²SCAN", "relaxed_by": "our DFT code", "cell": {"a": 5.137, "c": 13.801}, "sites": [["Li", "6a", 0, 0, 0], ["Ta", "6a", 0, 0, 0.2171], ["O", "18b", 0.0471, 0.3436, 0.286]], "starting_structure": "a measured one from the Crystallography Open Database"}, "defect_in_r²SCAN": {"supercell_vectors_Å": [[5.137, -8.898, 0.0], [-5.137, -8.898, 0.0], [-5.137, -2.966, -9.201]], "the_16_nearest_atoms_from_the_guest_by_charge_Å": {"+3, not settled": [["O", -0.81, 1.31, 1.12], ["O", 1.58, -0.16, 1.12], ["O", 0.81, 1.28, -1.24], ["O", -1.56, -0.01, -1.22], ["O", -0.48, -1.87, 0.44], ["O", 0.4, -1.83, -0.71], ["Li", -0.07, 2.92, -0.61], ["Li", -0.11, -0.13, -3.15], ["Li", -2.6, -1.67, -0.63], ["Li", 2.65, -1.76, -0.46], ["Li", 2.58, 1.42, 1.77], ["Li", -2.71, 1.27, 1.77], ["O", 1.48, 2.97, 1.1], ["Ta", 2.51, 1.3, -2.15], ["O", 3.44, -0.03, -1.12], ["Ta", -2.61, 1.31, -2.17]], "+2": [["O", -0.76, 1.43, 1.11], ["O", -0.85, -1.36, 1.12], ["O", 1.61, -0.05, 1.11], ["O", 0.71, -1.39, -1.21], ["O", -1.56, 0.08, -1.21], ["O", 0.86, 1.31, -1.21], ["Li", 0.01, 0.0, -2.91], ["Li", 0.04, 3.04, -0.61], ["Li", 2.61, -1.55, -0.62], ["Li", -2.65, -1.49, -0.61], ["Li", 0.07, -3.04, 1.75], ["Li", -2.66, 1.46, 1.75], ["Li", 2.6, 1.58, 1.76], ["Ta", 0.01, -2.95, -2.16], ["Ta", -2.56, 1.46, -2.16], ["Ta", 2.55, 1.49, -2.17]], "+1": [["O", -0.87, -1.34, 1.08], ["O", -0.71, 1.44, 1.06], ["O", 1.66, -0.16, 1.03], ["O", 0.66, -1.4, -1.25], ["O", 0.87, 1.3, -1.23], ["O", -1.59, 0.14, -1.26], ["Li", -0.03, 0.02, -2.9], ["Li", 2.55, -1.47, -0.61], ["Li", 0.0, 2.99, -0.63], ["Li", -2.63, -1.47, -0.66], ["Li", 2.54, 1.52, 1.66], ["Li", -2.62, 1.46, 1.68], ["Li", 0.04, -3.03, 1.68], ["O", -3.49, -0.22, 1.02], ["O", 1.93, -2.92, 1.03], ["O", 1.53, 3.16, 1.03]], "0": [["O", -0.86, -1.3, 1.09], ["O", 1.62, -0.14, 1.12], ["O", 0.87, 1.3, -1.21], ["O", -0.65, 1.49, 1.15], ["O", 0.67, -1.41, -1.25], ["O", -1.59, 0.16, -1.24], ["Li", -0.04, 0.01, -2.9], ["Li", 0.01, 0.09, 2.98], ["Li", 2.54, -1.45, -0.59], ["Li", -0.03, 2.98, -0.58], ["Li", -2.65, -1.46, -0.77], ["Li", -2.57, 1.48, 1.63], ["Li", 2.54, 1.53, 1.67], ["Li", 0.04, -3.02, 1.69], ["O", 1.92, -2.91, 1.05], ["O", -3.49, -0.19, 1.04]], "-1": [["O", -0.97, -1.29, 1.18], ["O", 1.61, -0.18, 1.17], ["O", -0.65, 1.49, 1.16], ["O", 0.67, -1.44, -1.22], ["O", 0.92, 1.3, -1.22], ["O", -1.59, 0.16, -1.21], ["Li", -0.01, 0.0, 2.8], ["Li", 0.01, 0.01, -2.86], ["Li", 2.55, -1.44, -0.57], ["Li", -2.55, -1.47, -0.58], ["Li", -0.01, 2.95, -0.56], ["Li", -2.57, 1.47, 1.64], ["Li", 0.01, -2.95, 1.67], ["Li", 2.56, 1.5, 1.68], ["O", 1.92, -2.92, 1.07], ["O", 1.57, 3.13, 1.07]], "-2": [["O", -0.98, -1.31, 1.18], ["O", 1.63, -0.17, 1.18], ["O", 0.93, 1.32, -1.23], ["O", -1.59, 0.14, -1.25], ["O", -0.73, 1.62, 1.23], ["O", 0.78, -1.51, -1.35], ["Li", -0.01, 0.04, 2.74], ["Li", 0.01, -0.02, -2.81], ["Li", -2.52, -1.46, -0.57], ["Li", -0.01, 2.93, -0.53], ["Li", 2.54, -1.44, -0.58], ["Li", 0.01, -2.94, 1.67], ["Li", 2.54, 1.51, 1.68], ["Li", -2.59, 1.49, 1.69], ["O", 1.91, -2.91, 1.06], ["O", -3.5, -0.18, 1.08]], "-3": [["O", -0.72, 1.59, 1.24], ["O", 1.75, -0.18, 1.23], ["O", -1.03, -1.43, 1.22], ["O", 0.92, 1.42, -1.35], ["O", 0.77, -1.51, -1.34], ["O", -1.69, 0.08, -1.35], ["Li", 0.0, 0.0, 2.67], ["Li", 0.0, 0.0, -2.73], ["Li", -0.02, 2.89, -0.53], ["Li", 2.52, -1.43, -0.53], ["Li", -2.5, -1.47, -0.54], ["Li", 0.02, -2.96, 1.69], ["Li", -2.58, 1.46, 1.69], ["Li", 2.56, 1.5, 1.69], ["O", 1.57, 3.12, 1.07], ["O", 1.92, -2.93, 1.07]], "-4": [["O", 1.78, -0.18, 1.21], ["O", -1.05, -1.46, 1.21], ["O", -1.69, 0.08, -1.38], ["O", 0.91, 1.44, -1.37], ["O", -0.84, 1.71, 1.25], ["O", 0.87, -1.56, -1.46], ["Li", -0.01, 0.02, 2.59], ["Li", 0.01, -0.02, -2.68], ["Li", -2.45, -1.45, -0.53], ["Li", 2.49, -1.39, -0.52], ["Li", -0.04, 2.86, -0.51], ["Li", 0.02, -2.96, 1.67], ["Li", 2.55, 1.51, 1.68], ["Li", -2.63, 1.48, 1.7], ["O", 1.91, -2.92, 1.06], ["O", 1.56, 3.13, 1.05]], "-5": [["O", -0.65, -1.92, -0.3], ["O", -0.5, 1.98, -0.28], ["O", 2.3, -0.01, -0.17], ["Li", -0.97, -1.3, -2.01], ["Ta", -2.03, -1.39, 0.9], ["O", -1.58, 0.08, 2.16], ["Li", 0.4, 0.07, 2.69], ["Li", -2.23, 1.55, 0.29], ["Li", -0.08, 1.97, -2.03], ["O", 1.36, -1.61, 2.04], ["Li", 2.19, -0.35, -1.93], ["O", -1.2, 0.38, -2.69], ["O", 1.44, 1.73, 2.04], ["O", -3.12, -0.13, -0.27], ["O", 0.93, -1.43, -2.66], ["Li", 0.55, -3.1, 0.35]]}}}, "notes": {"on all the methods": ["Charges from +3 to −5 were calculated, in a supercell of 80 atoms whose images lie 10.3 Å apart. There, at one mean-value k-point, away from Γ, VASP relaxed 136 defect structures with PBEsol, and then, with r²SCAN, the best at each charge that the defect held. A relaxation stops, often at its first step in the second functional, once it is predicted to gain under 4 meV more in the first or 8 meV in the second (16 after its first step), and that gain is counted. One that runs out of steps may have up to 50 meV left. The size correction (after Kumagai and Oba) uses a static permittivity of 34 to 39 by axis. Of the structures in PBEsol, 44 began from random distortions, at charges of +3, +2, +1, 0, −1, −2, −3, −4 and −5. Where PBEsol left other forms near the best there, the lowest few were relaxed in r²SCAN too. Next, twelve in PBEsol began from the best structure of a nearby charge, which led to a lower state at a charge of −3, −4 and −5. Last, at +1, 16 in PBEsol began with two of the host's O atoms joined. That stage, with its finds carried to nearby charges, lowered the first supercell's own state by 0.66 eV at +3, 0.15 eV at −3, 0.10 eV at −4 and 0.13 eV at −5. Since the first supercell's size can decide between close structures, one more of them, at a charge of −1, was relaxed in r²SCAN in a larger one too. No clearly lower state came of that. After all that, one more structure was supplied, since other runs of ours suggested a lower state or a further stable charge. At −5 there was one that we had relaxed from HSE06's structure in a first pass. That one was relaxed in r²SCAN in the first supercell and, if it was sound there, in the larger one, which decides. That lowered r²SCAN's own state by 0.21 eV at −5. No such find was supplied at other charges, whose changes in the larger supercell stay as they were.", "Only the nearest neighbours are listed, so longer bonds may be left out.", "Every value leaves out spin–orbit coupling, which in r²SCAN narrows the host's gap by 0.12 eV (3%).", "The host was relaxed with its symmetry kept. On a coarser k-mesh that both codes took, VASP's gap with the supercell's PAW files differs from our DFT code's in HSE06 by −0.098 eV (−1.8%), and in DD-RSH-CAM by −0.198 eV (−3.0%). The conduction-band bottom is set by our DFT code's gap, so depths below it from VASP's cells would change by as much against VASP's own.", "DD-RSH-CAM's share of exact exchange comes from the electronic permittivity in r²SCAN, and wasn't made self-consistent. Fitted to the screening in the random-phase approximation on r²SCAN's bands, its inverse range is 1.42 Å⁻¹.", "The search can still miss a lower structure. In 91 settled defects of a random sample, twelve further random starting structures at each charge that they held lowered the least energy at some Fermi level by over 0.1 eV in 11, in r²SCAN's first supercell. The median of those falls was 0.4 eV (17% of the gap), and the largest 1.9 eV. Counting unstable charges too, 27 of 424 states fell by over 0.1 eV. This record's values include no such further random structures.", "At a charge of −3, −4 and −5, the search's last stage replaced its earlier state, for a gain of under 0.5 eV. That earlier state could still be the lower in a larger supercell or a hybrid.", "To scale any error here, 0.1 eV is 1.8% of this crystal's gap in HSE06. The tests and other runs of ours that the methods' notes cite mostly used earlier builds of the programs."], "on r²SCAN": ["Aligned by the mean electrostatic potential, HSE06's valence-band top lies 0.72 eV below r²SCAN's, and its conduction-band bottom 0.38 eV above r²SCAN's, whose gap is 4.33 eV with the supercell's settings. Unless it is said below, a deep level stays put while those edges move, so its depth changes by that edge's shift.", "With r²SCAN, VASP also relaxed the states that are stable or nearly so in a larger supercell, of 190 atoms whose images lie 13.7 Å apart, and corrected them likewise. That changed their energies by +0.04 eV at +3, +0.05 eV at +2, −0.01 eV at +1, 0.00 eV at 0, +0.02 eV at 0 with the hole trapped, +0.02 eV at −1, +0.02 eV at −2, +0.02 eV at −3, −0.14 eV at −4 and −0.31 eV at −5. The results include those changes, while the structures and the relaxation that follows a capture are the first cell's. Any other charge takes the change of the nearest one that was repeated without a trapped carrier. Counting from the valence-band top, the first cell alone gave (+3/+2) at 0.47 eV; (+2/+1) at 1.13 eV; (+1/0) at 1.22 eV; (0/−1) at 1.36 eV; (−1/−2) at 3.26 eV; (−2/−3) at 3.44 eV; (−3/−4) at 4.98 eV; (−4/−5) at 5.21 eV. Not all of that is settled. A still larger cell might move (−3/−4) and (−4/−5) by up to as much again, either way.", "At the level (0/−1) the hole is localised on and around one O (one with 3 Li, 1 Pd and 1 Ta neighbours). Its energy is taken from the orbital that it empties, in the distorted cell with that orbital filled, since r²SCAN would spread it out, and moves with the valence-band top from r²SCAN to HSE06.", "At a charge of −3, with two unpaired electrons and 67% of the atoms' spin on one Pd, it has 6 O at 2.15 Å, where Ta had 6 O at 1.91 to 2.07 Å, and one Li atom has moved 1.4 Å towards the defect's site. At a charge of −2, with one unpaired electron and 64% of the atoms' spin on one Pd, it has 6 O at 2.02 to 2.17 Å, where Ta had 6 O at 1.91 to 2.07 Å, and one Li atom has moved 1.3 Å towards the defect's site. At a charge of −4, with one unpaired electron and 69% of the atoms' spin on one Pd, it has 6 O at 2.16 to 2.30 Å and 1 Li at 2.59 Å, where Ta had 6 O at 1.91 to 2.07 Å, and one Li atom has moved 1.4 Å towards the defect's site. At a charge of −1, it has 6 O at 2.00 Å, where Ta had 6 O at 1.91 to 2.07 Å, and one Li atom has moved 1.2 Å towards the defect's site. At a charge of 0 the defect has the localised hole. 56% of its orbital is on one O, with 26% on one Pd nearby. The O's 3 bonds to Li, of 2.00 to 2.36 Å, lengthen by between 0.04 and 0.23 Å, its bond to Pd, of 2.00 Å, shortens by 0.09 Å, and its bond to Ta, of 2.00 Å, lengthens by 0.27 Å.", "At a charge of −2 the defect can capture a hole from the valence-band top, which frees 3.26 eV. The atoms then move, by 1.6 amu^½ Å in mass-weighted distance, and give 1.03 eV to phonons, so the emission peaks at 2.23 eV. Of that relaxation, 0.32 eV is the correction for the cell's size, mostly for the ions' polarisation beyond it. The motion and its forces are only those within the cell. By the forces that set off that motion, the phonons' mean energy is 78 meV, and so the Huang–Rhys factor is 13. That makes the band 0.67 eV wide at half its height in the cold, and 0.70 eV at 300 K. The two states' parabolas cross 1.2 eV up, which is the classical barrier to capture without light. Any error in HSE06's gap passes into these energies. Stiff modes rule the phonons' mean energy, so the Huang–Rhys factor is a lower bound. This isn't the light of a transition within Pd's own d or f shells, which wasn't calculated. The hole is taken from its band's edge, though by this method it first traps itself in this crystal, by 0.79 eV, which would lower the zero-phonon line by as much. In our tests of an earlier version of this method in GaN, emission peaks were 0.15 to 0.9 eV too low, or 4 to 26% of its gap.", "Where Pd has a partly filled d or f shell, its levels are less sure, since r²SCAN misplaces such a shell. At a charge of +3 a state with four unpaired electrons lay lowest in PBEsol, but had some of its charge in a band. So the one that was kept, with two unpaired electrons, may be an excited state, and that charge more stable than it seems. At a charge of −5 the correction for the cell's size is 1.1 eV. It takes the charge as a point, and hasn't been tested here at so high a charge, so what rests on that state is less sure than usual. The study stops at a charge of +3, though the defect may have more electrons to lose. So a level may be missing, and the formation energy too high where the Fermi level is low.", "At a charge of +3, some of the holes are in a bond between the host's own O atoms. In r²SCAN the lowest such bond that we found in the perfect crystal, calculated likewise, has its own level (+2/0) 0.78 eV above the valence-band top. The defect's state in r²SCAN lies about as low as it would with such holes in such bonds far away, so they are taken as the host's, and that method counts no charge from +3 up. By this method a hole also traps itself in the perfect crystal, by 0.79 eV, so no more than the rest of its depth binds it to the defect. Whether a charge more positive than +2 is stable isn't known, since that turns on an energy that this method can't give.", "These numbers aren't settled, and are only for information. With the Fermi level at the valence-band top, the formation energy came out at 0.26 eV at a charge of +3. Counted from the valence-band top, the runs put the level (+3/+2) at 0.48 eV.", "O₂ is taken as no richer than at 1000 K and 1 bar, and all else is at 0 K. With the Fermi level less than 1.73 eV below the conduction-band bottom its energy is below zero, so it would form until it had pushed the Fermi level back.", "The charges +1, 0, −2 and −4 are stable by 0.10 eV at most, which is within this method's error, so they may not all be stable. Its structure at a charge of +2 and +1 isn't described here, and may differ by bonds that are broken or made. In such a compound of Ta, HSE06's gap may be too wide as well as too narrow, and the levels' depths err with it. The edges' error also passes into the formation energies of charged states, and of those with a shallow or localised carrier.", "The chemical potentials rest on energies at 0 K in r²SCAN, by our DFT code, of the elements, the host and any competing phases, each relaxed within its symmetry and searched for lower magnetic states in small cells. Those phases were picked from lists of known and predicted crystals by earlier calculations and learned potentials' estimates, so one may have been missed. Unmeasured cells that seem to be only the host with a little of the guest weren't counted."], "on HSE06": ["Our DFT code then relaxed the perfect cell and 15 of the defect's structures in HSE06, on the same lattice. The perfect cell's atoms moved by up to 0.02 Å, which gained 0.08 eV, and the defect's structures were given the same moves beforehand. The valence-band top and the gap of 5.43 eV are HSE06's by our DFT code for the crystal's own cell, whose atoms were relaxed likewise, but on a k-mesh and with its symmetry kept. That narrowed the gap by 0.01 eV.", "At a charge of +3, some of the holes are in a bond between the host's own O atoms. In HSE06 the lowest such bond that we found in the perfect crystal, calculated likewise, has its own level (+2/0) 0.88 eV above the valence-band top. The defect's state in HSE06 lies only 0.11 eV lower than it would with such holes in such bonds far away, so they are taken as the host's, and that method counts no charge from +3 up. Whether a charge more positive than +2 is stable isn't known.", "At each structure's end our DFT code searched for a lower electronic state, with the net spin free. The atoms were held in that search, so it can miss a state that is lower only once they have moved. For the states that count it found none more than 0.03 eV lower.", "At a charge of +3 the defect was also relaxed from the structure and spin that it has in DD-RSH-CAM, which gave no clearly lower state that it holds tightly. At a charge of −5 the defect was also relaxed from the structure and spin that it has in DD-RSH-CAM, which gave the state that counts, whose gain on relaxing is from there. Last, this hybrid relaxed the defect straight from each supplied structure. At −5 that gave no clearly lower state that is counted.", "With r²SCAN, VASP also relaxed the states that are stable or nearly so in a larger supercell, of 190 atoms whose images lie 13.7 Å apart, and corrected them likewise. That changed their energies by +0.04 eV at +3, +0.05 eV at +2, −0.01 eV at +1, +0.02 eV at 0, +0.02 eV at −1, +0.02 eV at −2, +0.02 eV at −3, −0.14 eV at −4 and −0.31 eV at −5. HSE06 wasn't run in that cell, and its energies at those charges are given the same changes. A still larger cell might move a level by up to as much again, either way. Any other charge takes the change of the nearest one that was repeated without a trapped carrier. Where its own hole is spread and not trapped, that state takes the change of the one without it.", "As the Fermi level rises through the gap, the defect's charge seems to go from +3 to +2, then +1, then 0, then −1, then −2, then −3, then −4, then −5. (+3/+2) isn't settled, and came out 0.86 eV above the valence-band top and 4.57 eV below the conduction-band bottom. (+2/+1) lies 1.02 eV above the valence-band top and 4.41 eV below the conduction-band bottom. (+1/0) lies 1.20 eV above the valence-band top and 4.23 eV below the conduction-band bottom. (0/−1) lies 1.23 eV above the valence-band top and 4.20 eV below the conduction-band bottom. (−1/−2) lies 3.09 eV above the valence-band top and 2.34 eV below the conduction-band bottom. (−2/−3) lies 3.30 eV above the valence-band top and 2.13 eV below the conduction-band bottom. (−3/−4) lies 4.82 eV above the valence-band top and 0.61 eV below the conduction-band bottom. (−4/−5) lies 4.84 eV above the valence-band top and 0.59 eV below the conduction-band bottom.", "Counting from the valence-band top, the study from r²SCAN's energies, in HSE06's gap of 5.44 eV on r²SCAN's structure, has (+3/+2) at 0.48 eV; (+2/+1) at 1.07 eV; (+1/0) at 1.25 eV; (0/−1) at 1.35 eV; (−1/−2) at 3.26 eV; (−2/−3) at 3.44 eV; (−3/−4) at 4.83 eV; (−4/−5) at 5.03 eV. That study's energy at a charge of 0 isn't plain r²SCAN's, whose self-interaction tends to spread a carrier. The trapped hole's energy is taken from its orbital, as calculated in the same structure without that carrier. Not all of that study's levels are settled.", "At a charge of −3, with two unpaired electrons and 69% of the atoms' spin on one Pd, it has 6 O at 2.15 Å, where Ta had 6 O at 1.90 to 2.07 Å, and one Li atom has moved 1.4 Å towards the defect's site. At a charge of −2, with one unpaired electron and 63% of the atoms' spin on one Pd, it has 6 O at 2.00 to 2.17 Å, where Ta had 6 O at 1.90 to 2.07 Å, and one Li atom has moved 1.3 Å towards the defect's site. At a charge of −4, with one unpaired electron and 74% of the atoms' spin on one Pd, it has 6 O at 2.17 to 2.35 Å and 1 Li at 2.58 Å, where Ta had 6 O at 1.90 to 2.07 Å, and one Li atom has moved 1.4 Å towards the defect's site. At a charge of −1, it has 6 O at 1.96 to 2.00 Å, where Ta had 6 O at 1.90 to 2.07 Å, and one Li atom has moved 1.2 Å towards the defect's site.", "The defect's own relaxation in HSE06 gained 0.13 eV at +3, 0.07 eV at +2, 0.22 eV at +1, 0.40 eV at 0, 0.01 eV at −1, 0.01 eV at −2, 0.01 eV at −3, 0.07 eV at −4 and 0.04 eV at −5. With self-interaction taken out, the study in r²SCAN traps a hole 1.35 eV from the valence-band top, at a charge of 0. Methods can differ by half an eV or more on such a carrier, even on one structure.", "At a charge of −2 the defect can capture a hole from the valence-band top, which frees 3.09 eV. The atoms then move, by 1.7 amu^½ Å in mass-weighted distance, and give 1.14 eV to phonons, so the emission peaks at 1.94 eV. Of that relaxation, 0.35 eV is the correction for the cell's size, mostly for the ions' polarisation beyond it. The motion and its forces are only those within the cell. By the forces that set off that motion, the phonons' mean energy is 79 meV, and so the Huang–Rhys factor is 14. That makes the band 0.71 eV wide at half its height in the cold, and 0.74 eV at 300 K. The two states' parabolas cross 0.82 eV up, which is the classical barrier to capture without light. Any error in HSE06's gap passes into these energies. Stiff modes rule the phonons' mean energy, so the Huang–Rhys factor is a lower bound. This isn't the light of a transition within Pd's own d or f shells, which wasn't calculated. This hybrid's light, as it's calculated here, wasn't checked against measurement.", "Where Pd has a partly filled d or f shell, its levels are less sure, since its starting structures and spins come mostly from semilocal functionals, and a hybrid too can misplace such a shell. At a charge of −5 the correction for the cell's size is 1.9 eV. It takes the charge as a point, and hasn't been tested here at so high a charge, so what rests on that state is less sure than usual. The study stops at a charge of +3, though the defect may have more electrons to lose. So a level may be missing where the Fermi level is low.", "The charges +1, 0, −2 and −4 are stable by 0.10 eV at most, which is within this method's error, so they may not all be stable. In such a compound of Ta, HSE06's gap may be too wide as well as too narrow, and the levels' depths err with it.", "The search can miss holes that are trapped on separate anions, and the hybrid was given a further start for them only where its notes say so, on one choice of atoms. So a state with several holes may lie lower than any here, by some tenths of an eV or more, which would move or add levels on the valence band's side."], "on DD-RSH-CAM": ["Our DFT code then relaxed the perfect cell and 14 of the defect's structures in DD-RSH-CAM, on the same lattice. The perfect cell's atoms moved by up to 0.04 Å, which gained 0.30 eV, and the defect's structures were given the same moves beforehand. The valence-band top and the gap of 6.54 eV are DD-RSH-CAM's by our DFT code for the crystal's own cell, whose atoms were relaxed likewise, but on a k-mesh and with its symmetry kept. That narrowed the gap by 0.01 eV. DD-RSH-CAM's share of exact exchange falls from 100% at short range to 22% at long range, which is the inverse of the crystal's electronic permittivity, and is half way between at 0.3 Å. Where a band edge is made of d levels whose shell isn't full, DD-RSH-CAM's gap can be far too wide: by 1 to 3 eV in the monoxides from MnO to NiO (Liu et al., 2020, J. Phys.: Condens. Matter 32, 015502). In our tests it is 0.7 eV too wide in TiO₂, whose shell is empty, and in LiCoO₂, whose cobalt has no moment, it is 6.5 eV where HSE06 gives 4.2.", "At a charge of +3 the last holes include some on the host's atoms, up to 4.8 Å from the guest. Their level of 1.54 eV is hardly deeper, if at all, than that of a hole in the perfect crystal, which we estimate at 1.61 eV. So that charge isn't counted. Whether a charge more positive than +2 is stable isn't known.", "At each structure's end our DFT code searched for a lower electronic state, with the net spin free. The atoms were held in that search, so it can miss a state that is lower only once they have moved. For the states that count it found none more than 0.03 eV lower.", "At a charge of −5 the defect was also relaxed from the structure and spin that it has in HSE06, which gave no clearly lower state that it holds tightly. Last, this hybrid relaxed the defect straight from each supplied structure. At −5 that gave no clearly lower state that is counted.", "With r²SCAN, VASP also relaxed the states that are stable or nearly so in a larger supercell, of 190 atoms whose images lie 13.7 Å apart, and corrected them likewise. That changed their energies by +0.04 eV at +3, +0.05 eV at +2, −0.01 eV at +1, +0.02 eV at 0, +0.02 eV at −1, +0.02 eV at −2, +0.02 eV at −3, −0.14 eV at −4 and −0.31 eV at −5. DD-RSH-CAM wasn't run in that cell, and its energies at those charges are given the same changes. A still larger cell might move a level by up to as much again, either way. Any other charge takes the change of the nearest one that was repeated without a trapped carrier. Where its own hole is spread and not trapped, that state takes the change of the one without it.", "As the Fermi level rises through the gap, the defect's charge seems to go from +3 to +2, then +1, then 0, then −1, then −2, then −3, then −4, then −5. (+3/+2) isn't settled, and came out 1.54 eV above the valence-band top and 5.00 eV below the conduction-band bottom. (+2/+1) lies 2.05 eV above the valence-band top and 4.49 eV below the conduction-band bottom. (+1/0) lies 2.20 eV above the valence-band top and 4.34 eV below the conduction-band bottom. (0/−1) lies 2.23 eV above the valence-band top and 4.31 eV below the conduction-band bottom. (−1/−2) lies 3.51 eV above the valence-band top and 3.03 eV below the conduction-band bottom. (−2/−3) lies 3.57 eV above the valence-band top and 2.97 eV below the conduction-band bottom. (−3/−4) lies 5.66 eV above the valence-band top and 0.88 eV below the conduction-band bottom. (−4/−5) lies 5.78 eV above the valence-band top and 0.76 eV below the conduction-band bottom.", "Counting from the valence-band top, the study from r²SCAN's energies, in HSE06's gap of 5.4 eV, has (+3/+2) at 0.48 eV; (+2/+1) at 1.07 eV; (+1/0) at 1.25 eV; (0/−1) at 1.35 eV; (−1/−2) at 3.26 eV; (−2/−3) at 3.44 eV; (−3/−4) at 4.83 eV; (−4/−5) at 5.03 eV. That puts (+3/+2) 4.96 eV, (+2/+1) 4.37 eV, (+1/0) 4.18 eV, (0/−1) 4.08 eV, (−1/−2) 2.18 eV, (−2/−3) 2.00 eV, (−3/−4) 0.61 eV and (−4/−5) 0.40 eV below HSE06's conduction-band bottom. That study's energy at a charge of 0 isn't plain r²SCAN's, whose self-interaction tends to spread a carrier. The trapped hole's energy is taken from its orbital, as calculated in the same structure without that carrier. Not all of that study's levels are settled.", "At a charge of −3, with two unpaired electrons and 74% of the atoms' spin on one Pd, it has 6 O at 2.16 Å, where Ta had 6 O at 1.90 to 2.07 Å, and one Li atom has moved 1.3 Å towards the defect's site. At a charge of −2, with one unpaired electron and 69% of the atoms' spin on one Pd, it has 6 O at 1.99 to 2.17 Å, where Ta had 6 O at 1.90 to 2.07 Å, and one Li atom has moved 1.3 Å towards the defect's site. At a charge of −4, with one unpaired electron and 79% of the atoms' spin on one Pd, it has 6 O at 2.18 to 2.35 Å and 1 Li at 2.57 Å, where Ta had 6 O at 1.90 to 2.07 Å, and one Li atom has moved 1.4 Å towards the defect's site. At a charge of −1, it has 6 O at 1.97 Å, where Ta had 6 O at 1.90 to 2.07 Å, and one Li atom has moved 1.2 Å towards the defect's site.", "The defect's own relaxation in DD-RSH-CAM gained 1.96 eV at +3, 0.18 eV at +2, 0.39 eV at +1, 0.68 eV at 0, 0.03 eV at −1, 0.02 eV at −2, 0.04 eV at −3, 0.17 eV at −4 and 1.57 eV at −5. With self-interaction taken out, the study in r²SCAN traps a hole 1.35 eV from the valence-band top, at a charge of 0. Methods can differ by half an eV or more on such a carrier, even on one structure.", "At a charge of −2 the defect can capture a hole from the valence-band top, which frees 3.51 eV. The atoms then move, by 1.8 amu^½ Å in mass-weighted distance, and give 1.28 eV to phonons, so the emission peaks at 2.23 eV. Of that relaxation, 0.35 eV is the correction for the cell's size, mostly for the ions' polarisation beyond it. The motion and its forces are only those within the cell. By the forces that set off that motion, the phonons' mean energy is 81 meV, and so the Huang–Rhys factor is 16. That makes the band 0.76 eV wide at half its height in the cold, and 0.79 eV at 300 K. The two states' parabolas cross 0.97 eV up, which is the classical barrier to capture without light. Any error in DD-RSH-CAM's gap passes into these energies. Stiff modes rule the phonons' mean energy, so the Huang–Rhys factor is a lower bound. This isn't the light of a transition within Pd's own d or f shells, which wasn't calculated. This hybrid's light, as it's calculated here, wasn't checked against measurement.", "Where Pd has a partly filled d or f shell, its levels are less sure, since its starting structures and spins come mostly from semilocal functionals, and a hybrid too can misplace such a shell. At a charge of −5 the correction for the cell's size is 1.9 eV. It takes the charge as a point, and hasn't been tested here at so high a charge, so what rests on that state is less sure than usual. The study stops at a charge of +3, though the defect may have more electrons to lose. So a level may be missing where the Fermi level is low.", "The charges +1, 0, −2 and −4 are stable by 0.08 eV at most, which is within this method's error, so they may not all be stable.", "The search can miss holes that are trapped on separate anions, and the hybrid was given a further start for them only where its notes say so, on one choice of atoms. So a state with several holes may lie lower than any here, by some tenths of an eV or more, which would move or add levels on the valence band's side."]}, "run_times": ["HSE06 single point, with a search for lower states, in our DFT code, 2 runs (80 atoms): 167 to 482 s each on 8 vCPUs (AMD EPYC).", "HSE06 relaxation, with a search for lower states, in our DFT code, 16 runs (80 atoms): 239 to 5,537 s each on 8 vCPUs (AMD EPYC, Intel Xeon).", "HSE06 band edges of the host in our DFT code (10 atoms): 16 s on 16 vCPUs (AMD EPYC).", "HSE06 relaxation of the host's own cell in our DFT code (10 atoms): 72 s on 8 vCPUs (Intel Xeon).", "HSE06 band edges of the host in our DFT code (10 atoms): 183 s on 8 vCPUs (Intel Xeon).", "DD-RSH-CAM single point, with a search for lower states, in our DFT code, 2 runs (80 atoms): 295 to 613 s each on 8 vCPUs (AMD EPYC).", "DD-RSH-CAM relaxation, with a search for lower states, in our DFT code, 16 runs (80 atoms): 610 to 8,020 s each on 8 vCPUs (AMD EPYC, Intel Xeon).", "DD-RSH-CAM band edges of the host in our DFT code (10 atoms): 32 s on 16 vCPUs (AMD EPYC).", "DD-RSH-CAM relaxation of the host's own cell in our DFT code (10 atoms): 115 s on 8 vCPUs (AMD EPYC).", "DD-RSH-CAM band edges of the host in our DFT code (10 atoms): 120 s on 8 vCPUs (AMD EPYC).", "HSE06 single point of a reference in our DFT code, 2 runs (1 atoms): 21 to 27 s each on 8 vCPUs (AMD EPYC).", "r²SCAN single point, with a search for lower states, in our DFT code, 10 runs (80 atoms): 55 to 231 s each on 8 vCPUs (AMD EPYC, Intel Xeon).", "r²SCAN single point of a reference in our DFT code, 2 runs (1 atoms): 3 to 4 s each on 8 vCPUs (AMD EPYC).", "G₀W₀ of the host in our DFT code (10 atoms): 7 s on 16 vCPUs (AMD EPYC).", "G₀W₀ of a doped supercell in our DFT code, 2 runs (80 atoms): 66 to 306 s each on 16 vCPUs (AMD EPYC)."]}